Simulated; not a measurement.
{"formula": "Li3LaTe3", "space_group": "R-3", "property": "relaxed structure and formation energy", "method": {"name": "r²SCAN+rVV10", "program": "dft"}, "notes": ["A learned potential took the relaxation's first steps, and DFT finished it. No distortion of lower symmetry was looked for, except any that an order of spins or orbitals brings, so the crystal may be unstable against one.", "The values with spin–orbit coupling rest on a further run, with no atom moved. All the others leave it out.", "The hull is built from a list of measured and predicted phases of these elements, in the same method. Most of those were relaxed by a learned potential and then loosely by DFT, which in a few left the potential's cell as it was.", "The formation energy is relative to bcc Li, double hcp La and trigonal Te.", "Our list of phases has no other structure of this formula, so none was compared.", "The gap in r²SCAN+rVV10 is typically 20 to 30% too narrow, by our tests.", "With spin–orbit coupling a gap in r²SCAN+rVV10 is usually too narrow, so it needn't be nearer the real one than the gap without."], "structure": {"cell": {"a": 7.988, "c": 22.353}, "sites": [["Li", "18f", 0.0053, 0.319, 0.1231], ["La", "6c", 0, 0, 0.334], ["Te", "18f", 0.0027, 0.3498, 0.9156]], "relaxed_in": "r²SCAN+rVV10", "before_relaxation": {"source": "a calculated one from the Alexandria database", "space_group": "R-3", "cell": {"a": 8.055, "c": 22.408}, "sites": [["Li", "18f", 0.0054, 0.3187, 0.1225], ["La", "6c", 0, 0, 0.3341], ["Te", "18f", 0.0029, 0.3521, 0.9157]]}}, "values": {"formation_energy_eV_per_atom": -1.396, "energy_above_hull_meV_per_atom": 34, "cohesive_energy_eV_per_atom": 3.77, "band_gap_eV": 2.27, "gap_is_direct": false, "least_direct_gap_eV": 2.55, "density_g_per_cm3": 4.38, "volume_Å3_per_atom": 29.41, "magnetic_order": "none", "formation_energy_with_spin_orbit_eV_per_atom": -1.39, "band_gap_with_spin_orbit_eV": 2.04, "least_direct_gap_with_spin_orbit_eV": 2.41, "dimensions_of_bonding": 3, "is_polar": false, "nearest_neighbours_Å": {"Li–Te": 2.78, "La–Te": 3.21}, "neighbours": {"Li": "4 Te (1 at 2.78, 2 at 2.81 and 1 at 2.82 Å) [LiTe₄ tetrahedron, angles 105 to 119°]", "La": "6 Te (3 at 3.21 and 3 at 3.22 Å) [LaTe₆ octahedron]", "Te": "4 Li (1 at 2.78, 2 at 2.81 and 1 at 2.82 Å) and 2 La at 3.21 and 3.22 Å"}, "shortest_distances_of_other_pairs_Å": {"Li–Li": 3.25, "Li–La": 3.85}, "lowest_mixture_of_other_formulas": [{"formula": "Li2Te", "space_group": "Fm-3m", "share_of_atoms": 0.643, "formation_energy_eV_per_atom": -1.178, "structure_is_from": "the Materials Project"}, {"formula": "La2Te3", "space_group": "Pnma", "share_of_atoms": 0.357, "formation_energy_eV_per_atom": -1.885, "structure_is_by_analogy": true}], "energy_above_that_mixture_meV_per_atom": 34}, "notes_on_the_results": {"notes": ["Through its 4 Te, Li shares edges with 3 Li and 2 La, and corners with 6 Li (Li–Te–Li 103 to 116°) and 4 La. Through its 6 Te, La shares edges with 6 Li and 3 La, and corners with 12 Li.", "The relaxed crystal is itself among the listed phases, one from Alexandria.", "No moments survive from a start with parallel spins.", "The band gap is indirect, from Γ to the zone-boundary point k = (0.5, 0, 0.5). The least direct gap lies at a point near k = (0.37, 0.04, 0.17). Here k is in the reciprocal axes of the conventional cell."], "on_the_method": {"known_error": "On compounds with a large volume per atom in our tests, it missed measured formation enthalpies by 0.06 eV per atom and volumes by 1.7% on average. Its competing phases and elements may have used any of our builds. Put on one zero, their energies agreed within 0.13 meV per atom in nine of ten, but about one magnetic run in fifty ended in another state."}}, "run_times": {"relaxation_and_ground_state": ["The learned potential PET-MAD, first guess at the structure, which DFT may not use (14 atoms): 16 s on 4 vCPUs (AMD EPYC).", "r²SCAN+rVV10 single point, 2 runs (14 atoms): 9 s (16 k-points) and 24 s (25 k-points, spin-polarised) on 4 vCPUs (Intel Xeon).", "r²SCAN+rVV10 single point (14 atoms, 100 k-points): 5 s on 16 vCPUs (AMD EPYC).", "r²SCAN+rVV10 relaxation (14 atoms, 25 k-points, 5 steps): 8 s on 16 vCPUs (AMD EPYC).", "r²SCAN+rVV10 single point with band energies, 3 runs (14 atoms, 25 k-points): from 6 s (bands at 21 k-points) to 12 s (bands at 76 k-points) on 16 vCPUs (AMD EPYC), summing to 27 s.", "r²SCAN+rVV10+SOC single point with band energies, 2 runs (14 atoms, 16 k-points): 9 s (with a search for the band edges over many further k-points) and 11 s (bands at 11 k-points) on 16 vCPUs.", "Together these used 19 vCPU-minutes."]}}